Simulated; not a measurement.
{"formula": "CaIr3P2", "space_group": "C2/m", "property": "Mössbauer parameters", "of": {"nucleus": "193Ir"}, "method": {"name": "r²SCAN", "program": "dft", "known_error": "These runs use's own PAW data, which differ from the ground state's."}, "notes": ["Spin–orbit coupling is left out, which can move the gradients at and beside Ir. In our tests it moved some heavy elements' by next to nothing, and Bi's in Bi₂Se₃ by over half."], "values": {"sites": {"Ir1": {"isomer_shift_mm_per_s": -0.68, "quadrupole_splitting_mm_per_s": 1.66, "Vzz_1e21_V_per_m2": 10.2, "asymmetry": 0.57, "Vzz_axis": "towards a neighbouring P"}, "Ir2": {"isomer_shift_mm_per_s": -0.45, "quadrupole_splitting_mm_per_s": 0.98, "Vzz_1e21_V_per_m2": 6.33, "asymmetry": 0.08, "Vzz_axis": "at 59° to its shortest bond (to P)"}, "Ir3": {"isomer_shift_mm_per_s": -0.65, "quadrupole_splitting_mm_per_s": -1.16, "Vzz_1e21_V_per_m2": -7.15, "asymmetry": 0.58, "Vzz_axis": "towards a neighbouring P"}, "Ir4": {"isomer_shift_mm_per_s": -0.62, "quadrupole_splitting_mm_per_s": -2.49, "Vzz_1e21_V_per_m2": -15.9, "asymmetry": 0.31, "Vzz_axis": "at 84° to its shortest bond (to P)"}, "Ir5": {"isomer_shift_mm_per_s": -0.58, "quadrupole_splitting_mm_per_s": -1.92, "Vzz_1e21_V_per_m2": -11.4, "asymmetry": 0.74, "Vzz_axis": "along c (towards a neighbouring P)"}}, "mean_isomer_shift_mm_per_s": -0.59}, "structure": {"cell": {"a": 15.644, "b": 3.884, "c": 9.717, "beta": 107.16}, "sites": [["Ca", "2a", 0, 0, 0], ["Ca", "4i", 0.1563, 0, 0.6931], ["Ir", "2d", 0, 0.5, 0.5], ["Ir", "4i", 0.0355, 0, 0.314], ["Ir", "4i", 0.222, 0, 0.3988], ["Ir", "4i", 0.3221, 0, 0.049], ["Ir", "4i", 0.3674, 0, 0.7899], ["P", "4i", 0.2, 0, 0.138], ["P", "4i", 0.3635, 0, 0.5495], ["P", "4i", 0.4581, 0, 0.2206]], "relaxed_in": "r²SCAN", "starting_structure": "a calculated one from the Alexandria database"}, "ground_state": {"method": "r²SCAN", "program": "dft", "energy_above_hull_meV_per_atom": 46, "magnetic_order": "none"}, "notes_on_the_results": {"notes": ["The parameters are for atoms at rest. Velocities are for the γ ray of 73 keV. The splitting has the sign of eQVzz, for the ground level's tabulated quadrupole moment Q of +751 mb (Stone, IAEA, INDC(NDS)-0833, 2021). A site's number counts its element's sites in the structure's order.", "By Löwdin's projections in the DFT code, Ir1's d orbitals hold 8.07 electrons, and dxy + dx²−y² − (dxz + dyz)/2 − dz² is −0.04, with z along the axis of Vzz; Ir4's d orbitals hold 8.13 electrons, and dxy + dx²−y² − (dxz + dyz)/2 − dz² is +0.14, with z along the axis of Vzz; Ir5's d orbitals hold 8.06 electrons, and dxy + dx²−y² − (dxz + dyz)/2 − dz² is +0.08, with z along the axis of Vzz. These counts move charge from anions to cations, so they compare only between sites with like neighbours, and to about 0.03 electron. A positive imbalance makes Vzz more positive, but uneven p orbitals, which aren't counted, often outweigh it.", "The isomer shift is against Ir metal, from the density at the nucleus by a straight line that is fitted to the measured shifts of 7 sites. So few sites make the known error itself unsure, and five of them are complex ions, which we calculated in salts of our own choice."]}, "run_times": {"this_property": ["r²SCAN single point with electric field gradients (18 atoms, 768 k-points): 53 s on 16 vCPUs (Intel Xeon).", "r²SCAN single point with electric field gradients on a coarser k-mesh as a check (18 atoms, 375 k-points): 2.4 min on 4 vCPUs (Intel Xeon).", "r²SCAN single point (18 atoms, 375 k-points): 22 s on 16 vCPUs (AMD EPYC).", "Together these used 30 vCPU-minutes."]}}